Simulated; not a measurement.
{"formula": "Rb2NpO2Br4", "space_group": "C2/m", "property": "relaxed structure and formation energy", "method": {"name": "r²SCAN+rVV10", "program": "dft", "known_error": "On compounds of Pa to Cm in our tests, with or without rVV10, it missed over 50 measured formation enthalpies by 0.07 to 0.08 eV per atom and 147 volumes by 2.2% on average."}, "notes": ["The values with spin–orbit coupling rest on a further run, with no atom moved and the spins started along c. All the others leave it out. With Pa to Cm we haven't tested the coupling's effect on the formation energy against measurement, and it can differ much between functionals and between programs.", "The hull is built from a list of measured and predicted phases of these elements, in the same method. Most of those were relaxed by a learned potential and then loosely by DFT, which in a few left the potential's cell as it was.", "In our tests the cohesive energies of Th to Cm missed by up to 1 eV per atom.", "The formation energy is relative to bcc Rb, α-Np, O₂ molecules and solid Br₂.", "A partly filled 5f shell has several states in r²SCAN, and a calculation can end in one that is up to 0.1 eV per atom above the lowest, with another gap and another ranking of the magnetic orders.", "The moments on neptunium are the spins alone, without the orbital moment, which opposes the spin and is usually as large or larger. The real moments on neptunium, and their order, may be quite different, or they may vanish.", "Neptunium has no stable isotope, so this crystal is radioactive.", "Its gap is called direct or indirect in the zone of the magnetic cell, which is twice as large as the crystal's primitive cell and folds its bands. r²SCAN puts the filled 5f levels of neptunium too high and the empty ones too low, so the real gap may be much wider than r²SCAN's, as it was by 1.5 to 2 eV in our tests of three dioxides.", "With spin–orbit coupling a gap in r²SCAN+rVV10 is usually too narrow, so it needn't be nearer the real one than the gap without.", "r²SCAN+rVV10 can choose the wrong magnetic order, or give one to a crystal that really has none."], "caution": "Some of these results are doubtful; see the notes after them.", "structure": {"cell": {"a": 11.843, "b": 7.783, "c": 5.893, "beta": 97.5}, "sites": [["Rb", "4i", 0.3465, 0, 0.2091], ["Np", "2a", 0, 0, 0], ["O", "4i", 0.1186, 0, 0.8498], ["Br", "8j", 0.1102, 0.2582, 0.2782]], "relaxed_in": "r²SCAN+rVV10", "before_relaxation": {"source": "a calculated one, made by putting other elements into a structure from the Materials Project or the Crystallography Open Database and relaxing it with the learned potential PET-OMat", "space_group": "C2/m", "cell": {"a": 12.489, "b": 7.944, "c": 6.159, "beta": 92.58}, "sites": [["Rb", "4i", 0.3471, 0, 0.2451], ["Np", "2a", 0, 0, 0], ["O", "4i", 0.107, 0, 0.8179], ["Br", "8j", 0.109, 0.256, 0.2417]]}}, "values": {"formation_energy_eV_per_atom": -2.141, "energy_above_hull_meV_per_atom": 9, "cohesive_energy_eV_per_atom": 4.16, "band_gap_eV": 1.33, "gap_is_direct": true, "least_direct_gap_eV": 1.33, "density_g_per_cm3": 4.68, "volume_Å3_per_atom": 29.92, "magnetic_order": "antiferromagnetic", "kind_of_order_is_decided_in_this_method": true, "net_moment_μB_per_formula_unit": 0.0, "formation_energy_with_spin_orbit_eV_per_atom": -2.15, "band_gap_with_spin_orbit_eV": 0.97, "dimensions_of_bonding": 3, "is_polar": false, "nearest_neighbours_Å": {"Np–O": 1.76, "Np–Br": 2.81, "Rb–O": 3.21}, "neighbours": {"Rb": "1 O at 3.21 Å and 8 Br at 3.51 to 3.62 Å", "Np": "2 O at 1.76 Å (180° apart) and 4 Br at 2.81 Å [NpO₂Br₄ octahedron, uneven bonds]", "O": "1 Np at 1.76 Å and 1 Rb at 3.21 Å", "Br": "1 Np at 2.81 Å and 4 Rb at 3.51 to 3.62 Å"}, "lowest_mixture_of_other_formulas": [{"formula": "RbBr3", "space_group": "Pnma", "share_of_atoms": 0.444, "formation_energy_eV_per_atom": -1.063, "structure_is_by_analogy": true}, {"formula": "NpO2", "space_group": "Fm-3m", "share_of_atoms": 0.333, "formation_energy_eV_per_atom": -3.705, "structure_is_from": "the Materials Project"}, {"formula": "RbBr", "space_group": "Pm-3m", "share_of_atoms": 0.222, "formation_energy_eV_per_atom": -1.985, "structure_is_from": "the Materials Project"}], "energy_above_that_mixture_meV_per_atom": 7}, "notes_on_the_results": {"notes": ["A learned potential took the relaxation's first steps, and DFT finished it. Its relaxation looked for no distortion of lower symmetry, except any that an order of spins or orbitals brings. A separate calculation of its harmonic phonons, in the same method, gave an imaginary mode. That may mean that the crystal would distort at 0 K, but in a metal or a magnet it can also be only an error of that calculation. These values are for the structure as given.", "The lowest orders that were compared lie within 1 meV per magnetic atom of each other, so in this method the crystal would order only below about 10 K, if at all, unless other pairs of spins couple more strongly.", "The crystal lies 9 meV per atom above another structure of this formula, one built by analogy with a form of Cs₂UO₂Br₄, in space group P2_1/c. That structure has a formation energy of −2.150 eV per atom and 30.3 Å³ per atom, and is listed with 18 atoms in its primitive cell. On its own mesh of k-points, that structure's gap is 1.4 eV in r²SCAN+rVV10 (a full calculation may find another magnetic order, and a gap that differs by about 1 eV).", "The RbBr in the mixture lies 3 meV per atom below its usual form, which is in space group Fm-3m (COD 9009737)."]}, "run_times": {"relaxation_and_ground_state": ["The learned potential PET-OMat, first guess at the structure, which DFT may not use (9 atoms): 9 s on 4 vCPUs (AMD EPYC).", "r²SCAN+rVV10 single point, 11 runs: from 8 s (9 atoms, 24 k-points, light settings) to 64 s (9 atoms, 30 k-points, spin-polarised) on 4 vCPUs, summing to 5.0 min.", "r²SCAN+rVV10 single point, 21 runs (spin-polarised): from 10 s (9 atoms, 72 k-points, light settings) to 59 s (18 atoms, 128 k-points) on 16 vCPUs, summing to 9.2 min.", "r²SCAN+rVV10 relaxation, 4 runs (spin-polarised): from 31 s (18 atoms, 24 k-points, 2 steps) to 4.4 min (18 atoms, 18 k-points, 15 steps) on 16 vCPUs, summing to 7.4 min.", "r²SCAN+rVV10 single point with band energies, 4 runs (18 atoms, spin-polarised): from 33 s (12 k-points, bands at 11 k-points) to 62 s (128 k-points, bands at 92 k-points) on 16 vCPUs, summing to 3.1 min.", "r²SCAN+rVV10+SOC single point with band energies, 2 runs (18 atoms, 12 k-points): 1.7 min (bands at 11 k-points) and 14 min (with a search for the band edges over many further k-points) on 16 vCPUs (AMD EPYC).", "Together these used 9.7 vCPU-hours."]}}